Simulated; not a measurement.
{"formula": "V5Fe", "space_group": "Cmmm", "property": "Bader charges", "method": {"name": "r²SCAN, with Bader's analysis of the density", "program": "our DFT code", "known_error": "In our tests on over 100 crystals, our DFT code's and VASP's mean charges of an element differed by 0.01 e in the median, and by about 0.3 e at most, in perchlorates, where our DFT code's match a calculation with all the electrons."}, "notes": ["Sites are numbered by element in the order of the structure's list, and are given only where an element's atoms differ by 0.05 e or more.", "A Bader charge is not an oxidation state: in a salt it's usually smaller, and in an alloy it also counts how the atoms share the space.", "Our own script averages the atoms' charges, and gives any maximum of the density on a bond between two like atoms of a non-metal or metalloid to those atoms.", "Electrons between the atoms, as in an electride, count as an atom's unless the density has a maximum there.", "The remaining notes are on the crystal's structure and ground state.", "r²SCAN puts the magnetic metals Cr, Fe and Co too low in energy beside many of their compounds, so one that has been made can seem unstable, most of all where that element is among its competing phases.", "r²SCAN can give a metal moments that are too large, or that the real one lacks, and can choose the wrong order."], "values": {"mean_charges_e": {"V": 0.26, "Fe": -1.28}, "charges_of_unlike_sites_e": {"V1": 0.18, "V2": 0.27, "V3": 0.29}, "mean_basin_volumes_Å3": {"V": 12.0, "Fe": 15.7}}, "structure": {"cell": {"a": 4.159, "b": 8.862, "c": 4.116}, "sites": [["V", "2a", 0, 0, 0], ["V", "4i", 0, 0.3356, 0], ["V", "4j", 0, 0.1622, 0.5], ["Fe", "2c", 0.5, 0, 0.5]], "relaxed_in": "r²SCAN", "starting_structure": "a calculated one from the Open Quantum Materials Database"}, "ground_state": {"method": "r²SCAN", "program": "our DFT code", "energy_above_hull_meV_per_atom": 9, "magnetic_order": "ferrimagnetic"}, "run_times": {"this_property": ["Our DFT code, r²SCAN single point with Bader charges (6 atoms, 1,152 k-points, spin-polarised): 2.4 min on 4 vCPUs (AMD EPYC)."]}}